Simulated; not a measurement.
{"formula": "LaRhP", "space_group": "I4_1md", "property": "optical response and colour of a metal", "method": {"name": "r²SCAN", "program": "dft", "known_error": "In our tests on 21 metals, its reflectance near 633 nm missed the measured one by 4 percentage points in the median, but by 19 to 28 in copper, TiN and AuAl₂, and in an earlier test by 38 in VN."}, "notes": ["The spectrum is that of independent particles, without local fields or spin–orbit coupling. The free electrons' damping isn't calculated, but taken as 0.1 eV. The transitions between bands are smeared by 0.1 eV, and their lifetimes, which would smooth peaks and dips, are left out.", "A reflectance is a flat surface's at normal incidence, and the colour is that of its mirror reflection in daylight. They and ε are means over polarisations. The film is free-standing and has that mean ε, and the sunlight is AM1.5G. The sphere is far smaller than the wavelength, and a value for a range is a mean over photon energy. The dip is the lowest clear local minimum from 390 to 750 nm, and its place is only rough.", "r²SCAN misplaces the f levels of La, so the transitions from or to them are unreliable.", "The lowest plasmon is taken as the first energy at which ε₁ rises through zero with an ε₂ under 2, or under 5 if that zero is sharp. The strongest peak of energy loss can lie far higher. Over 8 eV ε₁ often grazes zero, so the plasmon can be many eV wide, and another zero could have counted. Its energy hasn't been tested against measurement."], "caution": "The crystal's structure or ground state is in some doubt; see the notes after the results.", "values": {"unscreened_plasma_energy_of_free_electrons_eV": 3.21, "least_unscreened_plasma_energy_over_polarisations_eV": 2.69, "polarisation_of_plasmon_and_onset": "across c", "lowest_plasmon_eV": 14.32, "interband_onset_eV": null, "reflectance_percent": {"450 nm": 44, "550 nm": 51, "633 nm": 51, "650 nm": 49}, "permittivity_at_633_nm": {"ε1": 7.3, "ε2": 20}, "dip_in_reflectance": {"wavelength_nm": 690, "reflectance_percent": 45}, "interband_ε2": {"0.5 eV": 25, "0.75 eV": 13, "1 eV": 21, "1.25 eV": 26, "1.5 eV": 19, "2 eV": 20, "3 eV": 10, "5 eV": 8.6}, "colour_CIELAB": {"L*": 77, "a*": 0, "b*": 7, "C*": 7}, "sunlight_absorbed_by_an_opaque_piece_percent": 50, "daylight_through_a_10_nm_film_percent": 26, "width_of_hyperbolic_range_eV": 0.0, "absorption_of_a_small_sphere_in_water_um2_per_um3": {"400 to 700 nm": 17, "700 to 1350 nm": 5.6}, "mean_interband_ε2_from_800_to_2500_nm": 20}, "structure": {"cell": {"a": 4.139, "c": 14.391}, "sites": [["La", "4a", 0, 0, 0], ["Rh", "4a", 0, 0, 0.4124], ["P", "4a", 0, 0, 0.5792]], "relaxed_in": "r²SCAN", "starting_structure": "a calculated one from the Materials Project"}, "ground_state": {"method": "r²SCAN", "program": "dft", "energy_above_hull_meV_per_atom": 0, "magnetic_order": "none"}, "notes_on_the_results": {"notes": ["The free electrons' plasma energy is 3.21 eV (3.4 across c and 2.7 along c). The plasmon is given for light polarised across c, where the crystal conducts best. That polarisation's ε₁ first rises through zero at 0.78 eV, but with an ε₂ of 14 that is too damped to count as a plasmon. The lowest zero that is sharp, or has little loss, is the plasmon at 14.32 eV.", "Up to 8 eV, the mean ε₂ of the transitions between bands has local peaks of 26 at 1.2 eV, 20 at 2.0 eV and 9.6 at 5.2 eV. For light polarised across c, the ε₂ of the transitions between bands is already over 1 at 0.3 eV, the lowest energy that is looked at, so no onset is given. A clear window, in which it stays under 1 just above the plasmon, is looked for only where the plasmon lies under 5 eV.", "At 633 nm, by axis, ε is 12 + 19i across c and −3.0 + 20i along c. Depending on the polarisation, it reflects 48% across c and 57% along c, a contrast of 9 points.", "The absorption of a small sphere of it in water has no strong, clear peak between 0.5 and 5 eV, but rises to 39 μm² per μm³ by 5 eV. The sphere's plasmon needs ε₁ near −3.5 and a small ε₂.", "From 1.30 eV to 2.50 eV, ε₁ is negative for one polarisation and positive for another, and that is the widest of several such stretches. But to count as hyperbolic it has to be larger in size than ε₂ in both, and no such range is 0.05 eV wide. Within that stretch it comes nearest at 1.56 eV, where ε is 7.1 + 15i across c and −9.2 + 23i along c.", "The remaining notes are on the crystal's structure and ground state.", "Learned potentials relaxed some other structures of this formula and put them higher, and DFT didn't calculate them, so one may still be lower."]}, "run_times": {"this_property": ["r²SCAN single point with independent-particle optics (6 atoms, 512 k-points, 70 empty bands): 12 min on 4 vCPUs (Intel Xeon)."]}}